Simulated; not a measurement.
{"formula": "LaLuO2", "space_group": "R-3m", "property": "relaxed structure and formation energy", "method": {"name": "r²SCAN", "program": "dft", "known_error": "On oxides and halides in our tests, it missed measured formation enthalpies by 0.07 eV per atom and volumes by 1% on average. Its competing phases and elements may have used any of our builds. Put on one zero, their energies agreed within 0.13 meV per atom in nine of ten, but about one magnetic run in fifty ended in another state."}, "notes": ["A learned potential took the relaxation's first steps, and DFT finished it. No distortion of lower symmetry was looked for, except any that an order of spins or orbitals brings, so the crystal may be unstable against one.", "The hull is built from a list of measured and predicted phases of these elements, in the same method. Most of those were relaxed by a learned potential and then loosely by DFT, which in a few left the potential's cell as it was.", "The states at the Fermi level are averaged over about 0.1 eV.", "The formation energy is relative to double hcp La, hcp Lu (ferromagnetic in r²SCAN, unlike the real metal; the moments lower that metal by about 25 meV per Lu atom) and O₂ molecules.", "Our list of phases has no other structure of this formula, so none was compared."], "structure": {"cell": {"a": 3.396, "c": 18.075}, "sites": [["La", "3a", 0, 0, 0], ["Lu", "3b", 0, 0, 0.5], ["O", "6c", 0, 0, 0.229]], "relaxed_in": "r²SCAN", "before_relaxation": {"source": "a calculated one from the Alexandria database", "space_group": "R-3m", "cell": {"a": 3.41, "c": 17.949}, "sites": [["La", "3a", 0, 0, 0], ["Lu", "3b", 0, 0, 0.5], ["O", "6c", 0, 0, 0.2294]]}}, "values": {"formation_energy_eV_per_atom": -3.12, "energy_above_hull_meV_per_atom": 65, "cohesive_energy_eV_per_atom": 6.61, "band_gap_eV": 0.0, "states_at_fermi_level_per_eV_per_atom": 0.16, "unenhanced_sommerfeld_coefficient_mJ_per_K2_per_mol_of_atoms": 0.38, "density_g_per_cm3": 9.54, "volume_Å3_per_atom": 15.05, "magnetic_order": "none", "dimensions_of_bonding": 3, "is_polar": false, "nearest_neighbours_Å": {"Lu–O": 2.26, "La–O": 2.72}, "neighbours": {"La": "6 O at 2.72 Å and 6 La at 3.40 Å [LaO₆ octahedron, angles 77 to 103°]", "Lu": "6 O at 2.26 Å [LuO₆ octahedron, angles 83 to 97°]", "O": "3 Lu at 2.26 Å and 3 La at 2.72 Å"}, "shortest_distances_of_other_pairs_Å": {"Lu–Lu": 3.4, "La–Lu": 3.59}, "lowest_mixture_of_other_formulas": [{"formula": "Lu2O3", "space_group": "Ia-3", "share_of_atoms": 0.417, "formation_energy_eV_per_atom": -3.86, "structure_is_from": "the Materials Project"}, {"formula": "LaLuO3", "space_group": "Pnma", "share_of_atoms": 0.417, "formation_energy_eV_per_atom": -3.783, "structure_is_from": "the Materials Project"}, {"formula": "La", "share_of_atoms": 0.167}], "energy_above_that_mixture_meV_per_atom": 65}, "notes_on_the_results": {"notes": ["Through its 6 O, La shares edges with 6 La and 6 Lu, and corners with 6 Lu. Through its 6 O, Lu shares edges with 6 La and 6 Lu, and corners with 6 La.", "No lower state came from starting with parallel or opposed spins.", "Its electrons could fill whole bands, but these overlap the next by at least 0.81 eV."]}, "run_times": {"relaxation_and_ground_state": ["The learned potential PET-MAD, first guess at the structure, which DFT may not use (4 atoms): 19 s on 4 vCPUs (AMD EPYC).", "r²SCAN single point, 9 runs: from 3 s (4 atoms, 338 k-points, light settings) to 8 s (8 atoms, 196 k-points, spin-polarised, light settings) on 4 vCPUs, summing to 46 s.", "r²SCAN relaxation (4 atoms, 722 k-points, 5 steps): 7 s on 4 vCPUs (AMD EPYC).", "r²SCAN relaxation (4 atoms, 4,000 k-points, 4 steps): 6 s on 16 vCPUs (AMD EPYC).", "r²SCAN single point with band energies (4 atoms, 864 k-points, bands at 396 k-points): 8 s on 4 vCPUs (AMD EPYC 9R45).", "Together these used 6.9 vCPU-minutes."]}}